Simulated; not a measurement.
{"material": "perovskite SrTiO₃ with 2 Er for Ti and 1 O vacancy in 4 formula units, in the lowest arrangement found, stress-free", "wanted": "its permittivity, soft modes and gap, as a capacitor's dielectric", "series": ["perovskite SrTiO₃ with 2 M for Ti and 1 O vacancy in 4 formula units, in the lowest arrangement found, stress-free: M changes", "perovskite SrTiO₃ with n times 2 Er for Ti and 1 O vacancy, in the lowest arrangement found, stress-free: the share changes"], "method": "Plane-wave PAW DFT in VASP 6.6.1 (a patched build, r10), at 0 K and without spin, in a neutral periodic cell, Sr₄Ti₂Er₂O₁₁. It has a cutoff of 600 eV, mostly the GW potentials, a correction for Pulay stress, and 16 k-points, moved a quarter of a step off Γ. The 4f shell of Er is held in the core. The learned potential PET-MAD relaxed all 8 distinct arrangements of the added and missing atoms. It then searched for distortions from 178 shaken starts, and PBEsol relaxed its lowest 6 minima and went on from the lowest. The arrangements had two searches, of which the second and longer favoured symmetric ones, and replaced the first only if PBEsol put it 3 meV per formula unit lower. As the cell repeats, its added Er atoms form endless rows of sites under 4 Å apart. Each functional relaxed the atoms and the lattice itself, and went on downhill wherever a vibration at Γ was unstable, alone or with a strain, whose stiffness was taken from the learned potential. So only distortions with this cell's period were tried. Force constants are by central differences: along all 54 directions in PBEsol, and along the soft and polar ones (14 in r²SCAN+rVV10 and 16 in the LDA) in the others, with PBEsol's between the rest. Optical permittivities and Born charges are by perturbation theory, which VASP doesn't have for meta-GGAs. So each permittivity that is labelled r²SCAN+rVV10 has that functional's structure and forces, but PBEsol's optical part and Born charges on that structure. For fields of 1 MV/cm, the atoms are relaxed at fixed strain under the field's forces on their zero-field Born charges, with the symmetry that the field leaves. Gaps are on a finer mesh through Γ. A hybrid's is for the r²SCAN+rVV10 structure, as PBEsol's gap there plus the hybrid's change from it on a coarse mesh. The dielectric-dependent hybrid is PBE0 with its share of exact exchange set to 1 over PBEsol's mean optical permittivity there.", "definitions": "Permittivities are relative and at fixed strain, for one domain with classical ions at 0 K, and have no part from moving walls, hopping defects or carriers. a, b and c are the conventional axes of the ideal perovskite structure, as this cell deforms them. Where it shears them, values along a, b and c are along the three perpendicular directions that lie nearest to them. A mean is a third of the trace. A numerical range is for every force constant being 0.1 eV/Å² stiffer or softer, and a permittivity is given as over a value where a direction that carries a dipole is too flat to resolve. The permittivity between two fields is the change in electric displacement over the change in field, each applied to the relaxed cell. An axis's soft mode is the lowest transverse vibration that gives at least a tenth of the ions' permittivity along it, or else the one that gives most. Where several give about a tenth, a slight change in the forces can change which that is. A negative frequency is an imaginary one. A polar distortion is one that allows a polarisation which the ions on their ideal sites wouldn't, and may be only a dopant's off-centring. Shifts are from the nearest ideal sites, less the anions' mean shift. Their polarisation has no part from the electrons, and includes that of the atoms that move around a dopant or vacancy, which isn't ferroelectricity. Space groups hold within 0.012 Å, and coordinations are Hoppe's effective ones. A cell's framework is the bonds of the cations on Ti's sites, up to 1.3 times each one's mean length. The cell counts as its phase while it keeps most of the ideal framework's bonds, gains few others, and keeps roughly its shape, so it may be tilted, distorted, or rebuilt around a dopant.", "known_errors": ["Against measurements, where the first method is judged by marks that were set beforehand. In these checks alone, a cell with any polar distortion counts as having a 1/ε of 0, since none of the measured crystals is ferroelectric.", "1/ε of titanates and KTaO₃ at room temperature, in r²SCAN+rVV10, PBEsol and the LDA: 5 values are off by a mean 46%, 61% and 32%, or with signs −43%, −61% and −12% (mark 20%). That misses. Scored again afterwards, with each polar cell's own permittivity: 5 values are off by a mean 36%, 42% and 32%, or with signs −33%, −41% and −12%.", "1/ε of rutile, titanates and BaZrO₃ under 50 K, in r²SCAN+rVV10, PBEsol and the LDA: 6 values are off by a mean 32%, 49% and 31%, or with signs −27%, −49% and −2.7% (mark 20%). That misses.", "1/ε between undoped oxides or their axes, in r²SCAN+rVV10, PBEsol and the LDA: 20 changes are off by 23%, 24% and 26% of their mean size (mark 50%); the sign is right in 20, 20 and 20 of 20 (mark 80%). That passes. Scored again afterwards, with each polar cell's own permittivity: 20 changes are off by 24%, 26% and 26% of their mean size; the sign is right in 20, 19 and 20 of 20.", "1/ε with doping or alloying, in rutile, perovskites and MgO, where Al in rutile has only a sign, in r²SCAN+rVV10, PBEsol and the LDA: 7 changes are off by 132%, 122% and 136% of their mean size (mark 50%); the sign is right in 8, 5 and 7 of 10 (mark 80%). That misses. Scored again afterwards, with each polar cell's own permittivity: 7 changes are off by 62%, 72% and 63% of their mean size; the sign is right in 8, 6 and 7 of 10.", "Whether a crystal, alloy or strained film is ferroelectric when cold, in r²SCAN+rVV10, PBEsol and the LDA: it's right in 17, 15 and 17 of 19 (mark 80%). That passes.", "SrTiO₃'s permittivity between ±1 MV/cm at room temperature, from a fit that is probably extrapolated, and which of two directions in rutile a field lowers more, in r²SCAN+rVV10, PBEsol and the LDA: 1 value is off by 39%, 54% and 17%, or with signs 39%, 54% and 17% (mark 30%); the sign is right in 1, 1 and 1 of 1 (mark 100%). That misses.", "Undoped oxides' soft modes at room temperature, in r²SCAN+rVV10, PBEsol and the LDA: 11 values are off by a mean 17%, 27% and 15%, or with signs −14%, −27% and −9% (mark 15%). That misses.", "Undoped oxides' lattice constants at room temperature, in r²SCAN+rVV10, PBEsol and the LDA: 12 values are off by a mean 0.2%, 0.3% and 1.2%, or with signs −0.2%, −0.3% and −1.2% (mark 0.5%). That passes.", "Undoped oxides' optical permittivity, which for the first method is PBEsol's on its structure, in r²SCAN+rVV10, PBEsol and the LDA: 7 values are off by a mean 15%, 16% and 15%, or with signs 15%, 16% and 15% (mark 10%). That misses.", "Undoped oxides' gaps, mostly optical ones, in HSE06, the dielectric-dependent hybrid, r²SCAN+rVV10, PBEsol and the LDA: 18 values are off by a mean 8%, 6%, 29%, 42% and 40%, or with signs −2.6%, 3.0%, −29%, −42% and −40% (mark 10%); 11 changes are off by 38%, 20%, 38%, 48% and 43% of their mean size (mark 50%); the sign is right in 10, 11, 10, 9 and 10 of 11 (mark 80%). That passes.", "Undoped SrTiO₃ is slightly ferroelectric here in r²SCAN+rVV10 and PBEsol, but not in the LDA, so a change that undoes this can raise its permittivity. The real crystal isn't polar even when cold, because of its ions' quantum motion, which is left out here.", "A ferroelectric cell's permittivity is that of one frozen domain. So a dopant or strain that makes it more polar can lower it here, and yet raise it at room temperature, by bringing the Curie point nearer. No such permittivity has a check against measurements.", "A finer k-mesh moved a soft mode's force constant by up to 0.1 eV/Å² in rutile, anatase and SrTiO₃, which is about 3% of a permittivity of 100, and 30% of one of 1,000. Equivalent axes can differ by as much. Four cases were repeated whole on finer meshes, which moved their gaps by under 1%.", "In the first 63 repeats in Quantum ESPRESSO, with other potentials, PBEsol's 1/ε differed by a median 3%. Soft crystals differed more: KTaO₃'s permittivity was about 330 here and 2,500 there, and BaO's 109 and 75.", "A doped cell is one arrangement, and not an average over them. So the arrangement, and the cell's shape, can decide the sign of a change, and of a trend with the share.", "The learned potential slightly favours polar forms. Of the first 135 cells that were searched again from another seed, two ended lower, by 1 and 4 meV per formula unit. "], "static_permittivity_along_a_b_c": {"r²SCAN+rVV10": [22.3, 25.1, 18.1], "PBEsol": [23.1, 25.9, 17.5], "LDA": [21.5, 24.0, 16.5]}, "mean_static_permittivity": {"r²SCAN+rVV10": 21.8, "PBEsol": 22.2, "LDA": 20.7}, "principal_static_permittivities": {"r²SCAN+rVV10": [18.1, 20.2, 27.2], "PBEsol": [17.5, 20.5, 28.5], "LDA": [16.5, 19.2, 26.3]}, "optical_permittivity_along_a_b_c": {"PBEsol on the r²SCAN+rVV10 structure": [4.63, 4.51, 4.17], "PBEsol": [4.6, 4.5, 4.17], "LDA": [4.64, 4.53, 4.21]}, "along b (the most polarisable axis in PBEsol)": {"static_permittivity's_numerical_range": {"r²SCAN+rVV10": [24.5, 26.0], "PBEsol": [25.2, 27.0], "LDA": [23.3, 25.1]}, "permittivity_between_fields_of_±1_MV_per_cm": {"r²SCAN+rVV10": 25.1, "PBEsol": 26.0, "LDA": 23.9}, "polarisation_gained_in_each_field_uC_per_cm2": {"r²SCAN+rVV10": [2.13, 2.13], "PBEsol": [2.21, 2.21], "LDA": [2.03, 2.04]}, "energy_stored_in_each_field_J_per_cm3": {"r²SCAN+rVV10": [1.02, 1.08], "PBEsol": [1.11, 1.11], "LDA": [1.01, 1.02]}}, "soft_mode_along_a_b_c_per_cm": {"r²SCAN+rVV10": [197, 148, 135], "PBEsol": [193, 142, 131], "LDA": [200, 164, 138]}, "its_share_of_the_ions'_permittivity": {"r²SCAN+rVV10": [0.18, 0.11, 0.13], "PBEsol": [0.13, 0.11, 0.15], "LDA": [0.18, 0.24, 0.12]}, "the_cell's_lowest_and_highest_optical_vibration_per_cm": {"PBEsol": [54, 774]}, "gap_eV": {"r²SCAN+rVV10": 2.89, "PBEsol": 2.56, "LDA": 2.5, "HSE06": 4.06, "dielectric-dependent hybrid": 4.57}, "dielectric-dependent_hybrid's_share_of_exact_exchange": 0.225, "space_group": {"r²SCAN+rVV10": "Pm, with a polar distortion", "PBEsol": "Pm, with a polar distortion", "LDA": "Pm, with a polar distortion"}, "a_b_c_A": {"r²SCAN+rVV10": [4.05, 4.029, 4.182], "PBEsol": [4.033, 4.023, 4.192], "LDA": [3.998, 3.982, 4.148]}, "angles_deg": {"r²SCAN+rVV10": [90.0, 90.0, 90.1], "PBEsol": [90.0, 90.0, 90.2], "LDA": [90.0, 90.0, 90.2]}, "volume_per_formula_unit_A3": {"r²SCAN+rVV10": 68.23, "PBEsol": 68.01, "LDA": 66.03}, "mean_polar_shift_of_Ti_along_a_b_c_A": {"r²SCAN+rVV10": [0.052, 0.025, 0.0], "PBEsol": [0.054, 0.03, 0.0], "LDA": [0.057, 0.029, 0.0]}, "polarisation_of_the_ions'_shifts_by_formal_charges_uC_per_cm2": {"r²SCAN+rVV10": 2.6, "PBEsol": 2.4, "LDA": 2.5}, "mean_angle_at_the_anions_that_join_octahedra_deg": {"r²SCAN+rVV10": 155.8, "PBEsol": 154.5, "LDA": 154.2}, "what_explains_them_in_r²SCAN+rVV10": {"by_element": {"Sr": {"mean_bond_A": 2.616, "shortest_bond_A": 2.417, "coordination": 6.5, "largest_shift_A": 0.24, "mean_PBEsol_born_charge_along_a_b_c_e": [2.58, 2.29, 2.58]}, "Ti": {"mean_bond_A": 1.904, "shortest_bond_A": 1.882, "coordination": 5.0, "largest_shift_A": 0.27, "mean_PBEsol_born_charge_along_a_b_c_e": [5.36, 5.33, 3.43]}, "Er": {"mean_bond_A": 2.213, "shortest_bond_A": 2.147, "coordination": 5.9, "largest_shift_A": 0.06, "mean_PBEsol_born_charge_along_a_b_c_e": [4.44, 4.5, 4.15]}, "O": {"largest_shift_A": 0.56, "mean_PBEsol_born_charge_along_a_b_c_e": [-2.72, -2.62, -2.32]}}, "framework's_bonds": {"ideal": 22, "lost": 0, "new": 0}, "cations_on_the_sites_beside_each_anion_vacancy": ["Ti Ti"], "valence_edge": {"over_the_mean_potential_at_the_oxygen_cores_eV": 122.04, "elements'_shares": {"O": 0.71, "Er": 0.28}}, "conduction_edge": {"over_the_mean_potential_at_the_oxygen_cores_eV": 124.92, "elements'_shares": {"Ti": 0.56, "O": 0.24, "Sr": 0.17}}}, "changes": {"from": "perovskite SrTiO₃, stress-free", "1000 over the mean static permittivity": {"r²SCAN+rVV10": 44.3, "PBEsol": 42.0, "LDA": 46.9, "methods_agree_on_the_sign": "yes"}, "the permittivity between fields of ±1 MV/cm along the most polarisable axis": {"r²SCAN+rVV10": -213.9, "PBEsol": -241.0, "LDA": -171.1, "methods_agree_on_the_sign": "yes"}, "the gap, in eV": {"r²SCAN+rVV10": 0.51, "PBEsol": 0.44, "LDA": 0.52, "HSE06": 0.57, "dielectric-dependent hybrid": 1.15, "methods_agree_on_the_sign": "yes"}}, "r²SCAN+rVV10_structure": {"cell_A": [[4.046, 4.025, 0.0], [4.054, -4.033, 0.001], [0.001, -0.001, -8.364]], "fractional_positions": {"Sr": "0.9832 0.9937 0.5000; 0.0002 0.0225 0.0000; 0.5297 0.4794 0.5000; 0.4649 0.5186 0.0000", "Ti": "0.0110 0.5020 0.7181; 0.0110 0.5020 0.2819", "Er": "0.4920 0.9987 0.7538; 0.4920 0.9987 0.2462", "O": "0.0905 0.4870 0.5000; 0.2304 0.2836 0.8082; 0.4148 0.0271 0.5000; 0.2304 0.2836 0.1918; 0.5841 0.9458 0.0000; 0.1992 0.7444 0.8015; 0.1992 0.7444 0.1985; 0.7763 0.2638 0.7327; 0.7575 0.7204 0.6956; 0.7763 0.2638 0.2673; 0.7575 0.7204 0.3044"}}, "run_times": ["a search with the learned potential PET-MAD (19 atoms): 116 s on 16 vCPUs (AMD EPYC).", "a search with the learned potential PET-MAD (19 atoms): 163 s on 32 vCPUs (Intel Xeon).", "PBEsol relaxation in VASP, 7 runs (19 atoms): 227 to 662 s each on 16 vCPUs (AMD EPYC, Intel Xeon).", "PBEsol forces on displaced atoms in VASP, 4 runs (19 atoms): 709 to 1,126 s each on 16 vCPUs (AMD EPYC).", "r²SCAN+rVV10 relaxation in VASP (19 atoms): 925 s on 16 vCPUs (AMD EPYC).", "PBEsol permittivity and Born charges by perturbation theory in VASP, 2 runs (19 atoms): 657 to 692 s each on 16 vCPUs (AMD EPYC).", "r²SCAN+rVV10 forces on displaced atoms in VASP, 4 runs (19 atoms): 774 to 855 s each on 16 vCPUs (AMD EPYC, Intel Xeon).", "r²SCAN+rVV10 relaxation under constant forces in VASP, 2 runs (19 atoms): 986 to 1,296 s each on 16 vCPUs (AMD EPYC).", "r²SCAN+rVV10 levels on a fine mesh in VASP (19 atoms): 294 s on 16 vCPUs (Intel Xeon).", "PBEsol relaxation under constant forces in VASP, 2 runs (19 atoms): 170 to 263 s each on 16 vCPUs (AMD EPYC, Intel Xeon).", "PBEsol levels on a fine mesh in VASP, 2 runs (19 atoms): 136 to 239 s each on 16 vCPUs (AMD EPYC, Intel Xeon).", "LDA relaxation in VASP (19 atoms): 278 s on 16 vCPUs (AMD EPYC).", "LDA forces on displaced atoms in VASP, 2 runs (19 atoms): 234 to 833 s each on 16 vCPUs (AMD EPYC, Intel Xeon).", "LDA permittivity and Born charges by perturbation theory in VASP (19 atoms): 719 s on 16 vCPUs (AMD EPYC).", "LDA relaxation under constant forces in VASP, 2 runs (19 atoms): 193 to 373 s each on 16 vCPUs (AMD EPYC).", "LDA levels on a fine mesh in VASP (19 atoms): 240 s on 16 vCPUs (AMD EPYC).", "HSE06 single point in VASP (19 atoms): 424 s on 32 vCPUs (AMD EPYC).", "dielectric-dependent hybrid single point in VASP (19 atoms): 254 s on 32 vCPUs (Intel Xeon)."]}